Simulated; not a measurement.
{"step": "SiH4* → SiH3* + H*", "face": "Mo(111)", "about": "Part of a network of reactions for the thermal atomic layer deposition of Mo on itself. The slab was cut from the crystal at rev-vdW-DF2's lattice (a = 3.149 Å), and is 9.7 Å thick, with its lowest 50% of atoms held. In rev-vdW-DF2 its surface energy is 8% above that of the lowest face that was tried, (110). In rev-vdW-DF2's tests of this slab with Cl, CO and an adatom, a finer k-mesh than the energies' moved an energy of adsorption by up to 0.03 eV (1.5%), a wider cell (where the site was the same) by 0.010 eV (0.6%), and more held layers by 0.06 eV (3.7%), where the percentages are of those energies' mean size.", "method": "Plane-wave PAW DFT in our DFT code. rev-vdW-DF2 made the structures and vibrations, from starts that learned potentials proposed, and r²SCAN+rVV10, optB88-vdW and RPBE are single points on those structures. optB88-vdW is close kin to rev-vdW-DF2, so their agreement shows little, and RPBE has no dispersion, so it binds large fragments too weakly. A star marks what is adsorbed. Each fragment is alone in its cell on a clean face, where a film that grows is crowded and rough. Energies are electronic, with no zero-point energy unless they say so. The slab is Mo84, with its lowest 42 atoms held, in a cell of 1.20 nm² by 25 Å, with a dipole correction. Its k-mesh is 2×2 shifted for structures and 3×3 shifted for energies, which are extrapolated from a Gaussian smearing of 0.2 eV. Each energy had a search for lower electronic states. rev-vdW-DF2's also tested for a magnet, and the other methods have spin only where it found one. Wavenumbers are with the slab held still, so by the reduced mass the stretch of a bond to one of its atoms is too low, by up to about half where that atom is much the lighter. Reactants and products are each at their lowest found, and apart, from runs that aren't among those timed here. For a metal complex that any cycle doses, a whole silane, H2, O2, O3 and N2O, that is only among the forms in which it lands from the gas. Free molecules and solids were relaxed in rev-vdW-DF2 too, in cells and meshes of their own, and each method has one cutoff for them and the slab. Atoms count as bonded within 1.22 times the sum of their covalent radii plus 0.1 Å, and hollows of different stacking aren't told apart.", "search": "The learned potential PET-MAD began 18 scans and 40 guesses with the bonds half made, and refined the lowest. DFT tried 1 of the lowest paths, and a lower one may exist. Moves between sites and conformers are taken to be faster than the step. One calculator jumped between all these structures, which is the likely cause of any warning on its trajectory's energy.", "known_errors": ["Against 15 barriers of small molecules on Ru, Rh, Ir and NiAl, derived from measurements (three are those of functionals that match molecular beams, one of them RPBE), the mean absolute error was 0.41 eV (46% of the mean size) in rev-vdW-DF2, 0.50 (55%) in r²SCAN+rVV10, 0.35 (39%) in optB88-vdW and 0.16 (18%) in RPBE. On average rev-vdW-DF2 put the 7 from the gas 0.56 eV (77%) too low, the 5 splittings on the surface 0.29 eV (31%) too low and the 3 recombinations 0.28 eV (22%) too high. In rev-vdW-DF2, 29 differences between them of over 0.2 eV (0.87 on average) were 58% off, and 86% had the right sign. So rev-vdW-DF2 missed our pass mark (0.2 eV and 25%, with differences under 50% off and 85% right in sign). RPBE met it. Trends between faces are barely tested. No measured case had a halogen, a precursor or a large ligand, or was on Mo or a silicide.", "A random 162 steps were searched again on PET-MAD alone, about three times as hard and from another seed. In rev-vdW-DF2 its top was over 0.1 eV lower (about 14% of a typical barrier) in 24, and that much higher in 11. Only 10 of the lower ones were converged saddles that lead to the products, and those were at most 0.5 eV lower.", "As a test of the program alone, VASP made r²SCAN+rVV10 single points on the same structures for 1099 steps of smaller fragments without spin. Its barriers differed from our DFT code's by a mean 0.004 eV (0.6% of their mean size), and by at most 0.03."], "outcome": "In DFT a rough band between a minimum of the reactants and one of the products showed no saddle above both, so the top is the highest minimum on it.", "reaction_energy_eV": {"rev-vdW-DF2": -2.65, "r²SCAN+rVV10": -3.06, "optB88-vdW": -2.43, "RPBE": -2.51, "range": "0.63 eV, 24% of their mean size (0.63 eV without RPBE)", "signs": "agree"}, "in_rev-vdW-DF2": {"apart": {"SiH4*": "Si to 1 Mo; H to 1 Mo (×2)", "H*": "H to 2 Mo", "SiH3*": "Si to 7 Mo; H to 1 Mo (×3)"}, "along_the_path": {"before": {"eV_against_the_top_on_the_structures_mesh": 0.0, "parting_Si1–H4_Å": 1.81, "bonded": "Si to 3 Mo; H to 1 Mo (×2)"}, "top": {"eV_against_the_top_on_the_structures_mesh": 0.0, "parting_Si1–H4_Å": 1.81, "bonded": "Si to 3 Mo; H to 1 Mo (×2)"}, "after": {"eV_against_the_top_on_the_structures_mesh": -1.03, "parting_Si1–H4_Å": 3.83, "bonded": "Si to 3 Mo; H to 1 Mo (×2); H to 2 Mo"}}, "at_the_top": {"bonds_to_the_slab_Å": {"Si1–Mo(s)": [2.61, 2.81, 2.87], "H3–Mo(s)": [1.85], "H4–Mo(s)": [1.84]}, "own_bonds_Å": {"Si1–H2": 1.5, "Si1–H3": 1.76, "Si1–H4": 1.81, "Si1–H5": 1.5}, "bader_charge_e": -0.66, "bader_charges_e": {"Si1": 1.66, "H2": -0.64, "H3": -0.53, "H4": -0.5, "H5": -0.64}, "work_function_eV": {"clean": 4.27, "with_it": 4.57}, "d_band_centre_of_the_bonded_atoms_when_clean_eV": -0.13, "largest_move_of_a_slab_atom_Å": 0.11, "wavenumbers_cm-1": "80i 75 173 255 338 591 623 770 816 912 993 1440 1503 2070 2082", "structure_Å": "Si1 0.00 0.00 1.77; H2 0.73 0.78 2.83; H3 1.22 -1.27 1.85; H4 -1.30 1.26 1.81; H5 -0.96 -0.93 2.45; Mo(s) 0.55 0.58 -0.71; Mo(s) 1.42 -1.85 0.11; Mo(s) -1.98 1.10 0.11"}}, "notes": ["In rev-vdW-DF2, r²SCAN+rVV10, optB88-vdW, RPBE the top lies below the reactants or the products, so the barrier is at least the rise to the higher of those."], "doubts": ["Some of these results are doubtful; see the notes after them."], "notes_on_the_results": {"doubts": ["On PET-MAD the molecule broke as it landed in 23 of 32 tries, so it probably also has a faster way to split than this one."]}, "run_times": ["a search for a fragment's poses with the learned potential PET-MAD (89 atoms): 348 s on 16 vCPUs (Intel Xeon).", "a search for a step's saddles with the learned potential PET-MAD (89 atoms): 718 s on 16 vCPUs (AMD EPYC).", "rev-vdW-DF2 search for a saddle and its ends in our DFT code, with the learned potential PET-MAD choosing the steps (89 atoms): 982 s on 16 vCPUs (AMD EPYC).", "rev-vdW-DF2 relaxation of a slab in our DFT code (84 atoms): 71 s on 16 vCPUs (Intel Xeon).", "rev-vdW-DF2 single point on a slab in our DFT code, with a search for lower electronic states, 3 runs (84 to 89 atoms): 55 to 929 s each on 16 vCPUs (AMD EPYC, Intel Xeon).", "r²SCAN+rVV10 single point on a slab in our DFT code, with a search for lower electronic states, 2 runs (84 to 89 atoms): 183 to 221 s each on 16 vCPUs (AMD EPYC).", "optB88-vdW single point on a slab in our DFT code, with a search for lower electronic states, 2 runs (84 to 89 atoms): 81 to 165 s each on 16 vCPUs (AMD EPYC, Intel Xeon).", "RPBE single point on a slab in our DFT code, with a search for lower electronic states, 2 runs (84 to 89 atoms): 67 to 168 s each on 16 vCPUs (AMD EPYC, Intel Xeon).", "rev-vdW-DF2 force constants of an adsorbate by finite differences in our DFT code (89 atoms): 573 s on 16 vCPUs (AMD EPYC)."]}